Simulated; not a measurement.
{"formula": "Ag3PSe4", "space_group": "I-42m", "property": "lattice thermal conductivity", "of": {"temperature_K": 300}, "method": {"name": "harmonic phonons by finite displacements in r²SCAN+rVV10", "program": "Our DFT code for the forces and phonopy 4.13 for the interpolation, with our own scripts for the force constants and sums", "known_error": "In our tests of r²SCAN, 11 of 136 crystals with a measured structure had an imaginary mode, and in 7 crystals whose lowest mode was at 20i to 73i cm⁻¹, VASP's lay within 9 cm⁻¹ of it."}, "notes": ["The remaining notes are on the crystal's structure and ground state.", "r²SCAN+rVV10 puts Cu's and Ag's filled d levels too high, so such a compound's gap is typically 0.6 to 1.1 eV too narrow, and can close."], "caution": "Some of these results are doubtful; see the notes after them.", "values": {"conductivity_W_per_m_K": null}, "structure": {"cell": {"a": 5.931, "c": 11.221}, "sites": [["Ag", "2a", 0, 0, 0], ["Ag", "4d", 0, 0.5, 0.25], ["P", "2b", 0, 0, 0.5], ["Se", "8i", 0.2183, 0.2183, 0.386]], "relaxed_in": "r²SCAN+rVV10", "starting_structure": "a calculated one from the Open Quantum Materials Database"}, "ground_state": {"method": "r²SCAN+rVV10", "program": "our DFT code", "energy_above_hull_meV_per_atom": 41, "magnetic_order": "none"}, "notes_on_the_results": {"notes": ["No conductivity was calculated, since the Boltzmann equation needs every phonon to be real.", "There are imaginary modes at 3 of the 4 wavevectors that were calculated. The lowest calculated mode is 26i cm⁻¹ at Γ. It has 68% of its kinetic energy on Ag and 32% on Se, and moves the atoms mostly perpendicular to c. Ag moves furthest. So the crystal would distort at 0 K, unless zero-point motion prevents it. Heat can make such a structure stable, which harmonic phonons can't show.", "The remaining notes are on the crystal's structure and ground state.", "Another structure of this formula, one from the Materials Project in space group Pmn2_1, lies 26 meV per atom below the crystal."]}, "run_times": {"this_property": ["Our DFT code, r²SCAN+rVV10 single point (8 atoms, 256 k-points): 19 s on 4 vCPUs (AMD EPYC).", "Our DFT code, r²SCAN+rVV10 single point, 34 runs: from 15 s (8 atoms, 256 k-points) to 44 s (16 atoms, 128 k-points) on 16 vCPUs, summing to 16 min.", "Our DFT code, r²SCAN DFPT permittivity and Born charges with their ground state (8 atoms, 200 k-points, 600-point k-mesh for the density and further k-points of its own for the field's response): 61 s on 16 vCPUs (AMD EPYC).", "phonopy, phonon spectrum and thermal properties from given force constants (8 atoms): 3 s on 4 vCPUs (AMD EPYC).", "phonopy, phonon density of states from given force constants (8 atoms): 2 s on 4 vCPUs (AMD EPYC).", "Together these used 4.5 vCPU-hours."]}}